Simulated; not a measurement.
{"formula": "ZrCoNiZn", "space_group": "F-43m", "property": "magnetic ground state among collinear orders", "method": {"name": "r²SCAN", "program": "dft", "known_error": "On metals of V to Ni other than oxides and halides in our tests, it told rightly whether a magnet has a net moment or is an antiferromagnet in 82 of 96, made strong magnets' net moments 14% too large on average, and gave moments to 13 of 22 that have no magnetic order. Its competing phases and elements may have used any of our builds. Put on one zero, their energies agreed within 0.13 meV per atom in nine of ten, but about one magnetic run in fifty ended in another state."}, "notes": ["The moments are spins alone, and a site's is that within a sphere whose radius is about 0.4 of its atom's shortest bond.", "r²SCAN puts the magnetic metals Cr, Fe and Co too low in energy beside many of their compounds, so one that has been made can seem unstable, most of all where that element is among its competing phases.", "Plain r²SCAN's moments in the antiferromagnetic metals that we tested were about right where the measured ones are large, but 1 to 2 μB too high where those are about 2 μB or less. Plain r²SCAN also gives moments, small or large, to many metals that have no magnetic order."], "caution": "Some of these results are doubtful; see the notes after them.", "structure": {"cell": {"a": 6.061}, "sites": [["Zr", "4a", 0, 0, 0], ["Co", "4c", 0.25, 0.25, 0.25], ["Ni", "4d", 0.75, 0.75, 0.75], ["Zn", "4b", 0.5, 0.5, 0.5]], "relaxed_in": "r²SCAN", "starting_structure": "a calculated one from the Open Quantum Materials Database"}, "values": {"magnetic_order": "antiferromagnetic", "kind_of_order_is_decided_in_this_method": true, "net_moment_μB_per_formula_unit": 0.0, "site_moments_μB": {"Co": [1.45, -1.45], "Ni": [0.23, -0.23]}, "list_of_orders": [{"order": "the ground state's order (spins opposed in 2/3 of the Co–Co pairs at 4.29 Å and none at 6.06 Å)", "energy_meV_per_magnetic_atom": -50}, {"order": "parallel spins", "energy_meV_per_magnetic_atom": 0}, {"order": "spins opposed in 2/3 of the Co–Co pairs at 4.29 Å and 1/3 at 6.06 Å", "energy_meV_per_magnetic_atom": 10.5}, {"order": "spins opposed in half of the Co–Co pairs at 4.29 Å and all at 6.06 Å", "energy_meV_per_magnetic_atom": 114}]}, "ground_state": {"method": "r²SCAN", "program": "dft", "energy_above_hull_meV_per_atom": 21}, "notes_on_the_results": {"notes": ["By their coarse meshes of k-points, the list's energies can be several meV off.", "Spins are opposed in 2/3 of the Co–Co pairs at 4.29 Å and in none at 6.06 Å. The spins form alternating (100) layers, 3.0 Å apart.", "This is the lowest state found from five collinear starts. The list's distances and energies, per Co, are from rougher runs with fewer k-points, on the structure relaxed from parallel spins. With the full k-points, and relaxed only where that promised a gain, this state lies 54 meV per Co below parallel spins. Relaxing this order promised next to no gain, so its structure is the one to which the parallel start relaxed. The list leaves out the state without moments, which lies at +274."]}}